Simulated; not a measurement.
{"formula": "YbNi4P2", "space_group": "P4_2/mnm", "property": "Bader charges", "method": {"name": "r²SCAN, with Bader's analysis of the density", "program": "our DFT code", "known_error": "In our tests on over 100 crystals, our DFT code's and VASP's mean charges of an element differed by 0.01 e in the median, and by about 0.3 e at most, in perchlorates, where our DFT code's match a calculation with all the electrons."}, "notes": ["A Bader charge is not an oxidation state: in a salt it's usually smaller, and in an alloy it also counts how the atoms share the space.", "Our own script averages the atoms' charges, and gives any maximum of the density on a bond between two like atoms of a non-metal or metalloid to those atoms.", "Electrons between the atoms, as in an electride, count as an atom's unless the density has a maximum there.", "The values leave out spin–orbit coupling.", "The remaining notes are on the crystal's structure and ground state.", "r²SCAN binds trivalent Yb too weakly, by about 0.6 eV for each Yb atom beyond its usual error, and divalent YbCl₂ by 0.4, in our tests against measurement. It also puts Yb's filled 4f levels too high, which narrows the gap of a compound of divalent Yb or closes it."], "caution": "The crystal's structure or ground state is in some doubt; see the notes after the results.", "structure": {"cell": {"a": 7.039, "c": 3.541}, "sites": [["Yb", "2a", 0, 0, 0], ["Ni", "8i", 0.1644, 0.5831, 0], ["P", "4f", 0.2784, 0.2784, 0]], "relaxed_in": "r²SCAN", "starting_structure": "a measured one from the Crystallography Open Database"}, "values": {"mean_charges_e": {"Yb": 1.47, "Ni": 0.01, "P": -0.75}, "mean_basin_volumes_Å3": {"Yb": 13.3, "Ni": 11.1, "P": 15.0}}, "ground_state": {"method": "r²SCAN", "program": "our DFT code", "energy_above_hull_meV_per_atom": 0, "magnetic_order": "none"}, "notes_on_the_results": {"notes": ["The remaining notes are on the crystal's structure and ground state.", "Spin–orbit coupling takes the ground state's density of states at the Fermi level from 0.82 to 1.04 per eV per atom. So large a change may come from a sharp peak, and is then unreliable."]}, "run_times": {"this_property": ["Our DFT code, r²SCAN single point with Bader charges (14 atoms, 504 k-points): 58 s on 4 vCPUs (AMD EPYC)."]}}